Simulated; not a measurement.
{"material": "amorphous Ge₅₀Se₂₉Te₂₁", "family": "infrared chalcogenide glasses", "design": {"base": "Ge", "second": "Se", "second_percent": 29, "third": "Te", "third_percent": 21, "fourth": null, "fourth_percent": 0}, "nominal_atomic_percent": {"Ge": 50.0, "Se": 29.0, "Te": 21.0}, "method": "One cell of this glass, which learned potentials quenched from the melt and DFT then relaxed. One cell's values scatter about the glass's. The melts were cooled under a load, which was chosen to bring six trial glasses near their measured densities. So fast a quench leaves more disorder than a real glass has, and the composition may really crystallise or unmix. VASP then calculated the cells in r²SCAN+rVV10 at one k-point, without spin. A learned potential proposes how the ions follow a strain or a field, and directions in which it slides are pinned. That can leave one cell's modulus a fifth too high. The moduli are Voigt's averages, an upper bound. Neighbours are counted within 0.4 Å of the sum of their covalent radii but not across four-membered rings, and their means are over the atoms. The mean bond length averages each kind of bond's median. The formation energy is from the elements' crystals and molecules, with no correction. The electrons' responses are plain r²SCAN's. The spectrum is of independent electrons on a finer mesh, with the empty bands raised by HSE06's shift. Tauc's line is fitted where α is 100,000 to 400,000 per cm. The index is at 1550 nm, from that spectrum alone. The index leaves out the defects' absorption, below the Tauc gap or under 0.25 eV in r²SCAN. A nearly gapless cell's index can be a fifth from the others'.", "check_against_measurements": {"summary": "Against measurements on chalcogenide films and glasses, this method's mean error, and its root-mean-square error in a change, were: density 3% low and 4% (32 cases, and 1 with no value); Young's modulus 14% low and 20% (32 cases); index 7% high and 11% (18 cases); dielectric constant κ 4% high and 24% (8 cases, and 2 with no value); Tauc gap 22% low and 29% (27 cases). Over amorphous materials of all sorts, they were 1% high and 2% for 50 bond lengths, and 1% high and 13% for 53 coordination numbers. Between like materials the Tauc gap did no better than predicting no change. There were too few cases to judge dielectric constant κ. No formation energy or thermal conductivity was compared.", "properties": {"density": {"bar": "met", "least_change_taken_as_resolved": "10%"}, "Young's modulus": {"bar": "missed, with an error in a change of 20%, against a bar of 13% and 44% for predicting no change", "least_change_taken_as_resolved": "22%"}, "refractive index": {"bar": "missed, with an error in a change of 11%, against a bar of 3.5% and 22% for predicting no change", "least_change_taken_as_resolved": "13%"}, "mean bond length": {"bar": "missed, with an error in a change of 2.7% among films, against a bar of 2% and 22% for predicting no change", "least_change_taken_as_resolved": "4%"}, "mean coordination number": {"bar": "missed, with an error in a change of 13% (15% among films), against a bar of 10% and 69% for predicting no change", "least_change_taken_as_resolved": "17%"}}, "failed": {"Tauc gap, between like materials": "an error in a change of 29%, against a bar of 9% and 24% for predicting no change"}}, "atoms_in_the_cell": {"Ge": 50, "Se": 29, "Te": 21}, "density_g_per_cm3": 5.18, "youngs_modulus_gpa": 30.833, "mean_coordination": 3.02, "mean_bond_length_angstrom": 2.597, "formation_energy_ev_per_atom": -0.029, "refractive_index": 4.322, "tauc_gap_ev": 0.478, "bulk_modulus_gpa": 23.54, "shear_modulus_gpa": 12.028, "hse06_gap_between_levels_at_gamma_ev": 0.405, "failures": ["It gave no response to a field. Its gap in r²SCAN is under 0.25 eV, which is too narrow for a finite field."], "structure_from_the_learned_potential": {"cubic_cell_side_angstrom": 14.018, "positions_angstrom": {"Ge": [[7.495, 12.151, 2.993], [3.699, 11.96, 8.697], [10.224, 3.22, 0.071], [1.583, 11.607, 10.062], [12.533, 5.01, 9.253], [0.293, 4.815, 13.019], [6.881, 9.538, 13.204], [5.89, 10.075, 10.013], [5.094, 12.255, 2.057], [13.881, 13.493, 10.054], [13.081, 6.368, 4.646], [6.897, 5.51, 2.883], [2.225, 13.635, 7.407], [8.194, 6.092, 6.901], [8.891, 12.317, 11.0], [0.305, 2.909, 4.99], [9.687, 9.842, 10.882], [8.747, 9.518, 6.722], [2.218, 6.57, 8.483], [5.196, 8.763, 2.722], [0.57, 5.013, 1.478], [0.911, 10.791, 2.011], [4.837, 5.25, 4.578], [0.583, 10.04, 13.59], [10.143, 11.353, 3.532], [3.162, 5.267, 1.725], [12.047, 12.682, 0.599], [1.9, 13.555, 13.116], [12.177, 11.019, 7.589], [9.369, 5.781, 2.919], [1.188, 8.677, 7.684], [6.008, 5.583, 9.924], [11.963, 3.498, 5.851], [9.572, 1.502, 4.217], [4.163, 5.574, 7.118], [7.146, 4.899, 13.428], [2.928, 3.072, 10.604], [7.782, 0.809, 12.195], [9.699, 12.365, 13.533], [11.056, 9.143, 12.992], [2.147, 6.588, 12.936], [8.183, 2.854, 7.564], [2.11, 0.545, 4.104], [13.476, 1.239, 11.752], [11.717, 8.238, 1.592], [11.907, 4.309, 12.452], [1.98, 10.806, 4.627], [5.317, 1.263, 12.628], [5.752, 13.578, 6.709], [10.678, 3.807, 3.744]], "Se": [[0.753, 12.836, 5.573], [6.432, 7.308, 1.299], [4.795, 3.805, 8.646], [13.935, 7.213, 2.285], [7.372, 4.001, 5.634], [2.429, 11.127, 12.329], [10.037, 11.569, 5.987], [12.675, 11.148, 12.617], [1.184, 2.507, 12.813], [6.961, 3.568, 1.506], [1.112, 5.167, 5.342], [0.865, 4.718, 9.197], [0.489, 13.129, 1.319], [12.497, 10.484, 2.492], [0.665, 1.073, 8.476], [11.696, 0.808, 13.209], [5.969, 7.096, 7.807], [11.557, 5.474, 7.126], [3.761, 3.501, 3.371], [6.469, 11.681, 11.897], [4.25, 10.233, 1.073], [0.119, 7.955, 12.608], [8.558, 4.699, 8.995], [12.024, 2.844, 10.391], [7.741, 8.405, 11.039], [3.795, 12.556, 4.093], [0.108, 9.811, 9.517], [9.102, 10.137, 0.382], [8.568, 3.195, 12.167]], "Te": [[9.929, 6.019, 0.385], [3.483, 7.256, 10.67], [13.571, 8.866, 5.685], [3.384, 9.889, 6.961], [13.006, 3.101, 2.462], [10.229, 7.995, 3.902], [11.362, 13.79, 3.349], [11.273, 6.398, 11.027], [3.224, 7.333, 3.743], [3.994, 0.324, 0.761], [7.026, 0.456, 4.371], [3.628, 1.487, 6.255], [10.744, 8.927, 8.639], [6.428, 10.095, 4.591], [6.952, 0.947, 8.716], [8.292, 0.169, 0.744], [7.518, 11.34, 8.313], [11.419, 12.954, 9.453], [4.525, 3.778, 12.803], [10.402, 1.54, 6.803], [3.72, 0.433, 10.728]]}}, "structure_relaxed_by_dft": {"cubic_cell_side_angstrom": 14.023, "positions_angstrom": {"Ge": [[7.467, 12.182, 2.985], [3.723, 11.936, 8.634], [10.231, 3.364, 0.137], [1.622, 11.52, 10.016], [12.576, 4.996, 9.271], [0.374, 4.793, 13.004], [6.884, 9.381, 13.069], [5.918, 10.068, 9.988], [5.054, 12.286, 2.079], [13.905, 13.442, 10.14], [13.127, 6.301, 4.588], [6.861, 5.512, 2.955], [2.225, 13.65, 7.393], [8.277, 6.105, 6.984], [8.86, 12.254, 10.962], [0.277, 2.835, 5.025], [9.772, 9.869, 10.824], [8.645, 9.521, 6.71], [2.177, 6.501, 8.291], [5.155, 8.767, 2.82], [0.56, 4.949, 1.485], [0.953, 10.981, 1.938], [4.823, 5.17, 4.588], [0.632, 10.065, 13.576], [10.083, 11.356, 3.486], [3.115, 5.265, 1.789], [12.036, 12.601, 0.534], [1.969, 13.485, 12.894], [12.219, 10.992, 7.476], [9.348, 5.814, 3.05], [1.168, 8.649, 7.567], [5.853, 5.764, 9.993], [11.96, 3.462, 5.902], [9.536, 1.461, 4.278], [4.229, 5.524, 7.105], [7.122, 4.943, 13.55], [2.836, 2.893, 10.61], [7.791, 0.885, 12.211], [9.655, 12.288, 13.511], [11.089, 9.069, 12.922], [2.257, 6.584, 12.885], [8.215, 2.943, 7.675], [2.141, 0.659, 4.146], [13.359, 1.233, 11.749], [11.7, 8.277, 1.639], [11.957, 4.378, 12.503], [2.027, 10.904, 4.599], [5.343, 1.354, 12.732], [5.798, 13.64, 6.785], [10.631, 3.762, 3.816]], "Se": [[0.716, 12.895, 5.581], [6.321, 7.274, 1.376], [4.822, 3.852, 8.7], [13.963, 7.152, 2.287], [7.44, 4.005, 5.697], [2.544, 11.028, 12.253], [9.955, 11.536, 5.926], [12.708, 11.136, 12.551], [1.164, 2.426, 12.8], [6.982, 3.558, 1.582], [1.142, 5.094, 5.35], [0.913, 4.682, 9.274], [0.374, 13.265, 1.212], [12.545, 10.604, 2.407], [0.741, 1.063, 8.608], [11.611, 0.833, 13.211], [5.97, 7.124, 7.742], [11.609, 5.473, 7.15], [3.797, 3.412, 3.344], [6.512, 11.619, 11.941], [4.262, 10.215, 1.119], [0.18, 7.939, 12.666], [8.623, 4.754, 9.1], [11.932, 2.886, 10.438], [7.85, 8.365, 10.918], [3.845, 12.658, 4.165], [0.089, 9.753, 9.436], [9.029, 10.02, 0.314], [8.573, 3.294, 12.239]], "Te": [[9.802, 6.115, 0.483], [3.423, 7.349, 10.45], [13.558, 8.831, 5.578], [3.403, 9.872, 6.937], [12.964, 3.047, 2.515], [10.211, 8.036, 4.017], [11.281, 13.815, 3.368], [11.338, 6.463, 11.001], [3.217, 7.302, 3.871], [3.856, 0.274, 0.737], [7.0, 0.508, 4.357], [3.613, 1.557, 6.308], [10.769, 8.92, 8.532], [6.415, 10.164, 4.621], [7.027, 1.002, 8.804], [8.306, 0.138, 0.737], [7.518, 11.451, 8.309], [11.48, 12.912, 9.343], [4.462, 3.873, 12.753], [10.376, 1.534, 6.879], [3.905, 0.342, 10.749]]}}, "run_times": ["melt and quench on a learned NEP in LAMMPS, and an anneal on PET-MAD-S 1.6, 6 runs (100 atoms): 1,094 to 1,122 s each on 4 vCPUs (AMD EPYC).", "r²SCAN+rVV10 relaxation in VASP, 6 runs (100 atoms): 552 to 1,377 s each on 16 vCPUs (AMD EPYC, Intel Xeon).", "r²SCAN response to a field in VASP, with no result, 3 runs: 69 to 95 s each on 16 vCPUs (AMD EPYC, Intel Xeon).", "r²SCAN+rVV10 elastic constants in VASP, 6 runs (100 atoms): 685 to 1,110 s each on 16 vCPUs (AMD EPYC).", "HSE06 levels in VASP, 4 runs (100 atoms): 155 to 223 s each on 16 vCPUs (AMD EPYC, Intel Xeon).", "r²SCAN optical spectrum in VASP, 4 runs (100 atoms): 383 to 454 s each on 16 vCPUs (AMD EPYC, Intel Xeon).", "r²SCAN response to a field in VASP (100 atoms): 2,756 s on 16 vCPUs (Intel Xeon).", "r²SCAN+rVV10 force constants in VASP (100 atoms): 730 s on 16 vCPUs (AMD EPYC)."]}